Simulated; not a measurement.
{"formula": "SrTcMnP2", "space_group": "I-4m2", "property": "magnetic ground state among collinear orders", "method": {"name": "r²SCAN", "program": "dft", "known_error": "On metals of V to Ni other than oxides and halides in our tests, it told rightly whether a magnet has a net moment or is an antiferromagnet in 82 of 96, made strong magnets' net moments 14% too large on average, and gave moments to 13 of 22 that have no magnetic order. Its competing phases and elements may have used any of our builds. Put on one zero, their energies agreed within 0.13 meV per atom in nine of ten, but about one magnetic run in fifty ended in another state."}, "notes": ["The moments are spins alone, and a site's is that within a sphere whose radius is about 0.4 of its atom's shortest bond.", "Moments that are too large can reverse the polarisation's sign, as they do in iron.", "In our tests r²SCAN made most magnetic metals' net moments too large, a few by over half. A weak moment can be several times too large, and even a large one may not be real."], "caution": "Some of these results are doubtful; see the notes after them.", "values": {"magnetic_order": "ferromagnetic", "kind_of_order_is_decided_in_this_method": true, "net_moment_μB_per_formula_unit": 2.87, "magnetisation_T": 0.36, "site_moments_μB": {"Sr": -0.03, "Tc": -0.08, "Mn": 3.03, "P": -0.05}, "spin_polarisation_at_fermi_level_percent": -15, "list_of_orders": [{"order": "parallel spins", "energy_meV_per_magnetic_atom": 0}, {"order": "spins opposed in none of the Mn–Mn pairs at 3.91 Å and half at 6.68 Å", "energy_meV_per_magnetic_atom": 7.2}, {"order": "spins opposed in none of the Mn–Mn pairs at 3.91 Å and all at 6.68 Å", "energy_meV_per_magnetic_atom": 16.6}, {"order": "spins opposed in half of the Mn–Mn pairs at 3.91 Å and half at 6.68 Å", "energy_meV_per_magnetic_atom": 88}, {"order": "spins opposed in all of the Mn–Mn pairs at 3.91 Å and half at 6.68 Å", "energy_meV_per_magnetic_atom": 253}]}, "structure": {"cell": {"a": 3.909, "c": 12.167}, "sites": [["Sr", "2a", 0, 0, 0], ["Tc", "2c", 0, 0.5, 0.25], ["Mn", "2d", 0, 0.5, 0.75], ["P", "4e", 0, 0, 0.3582]], "relaxed_in": "r²SCAN", "starting_structure": "a calculated one from the Alexandria database"}, "ground_state": {"method": "r²SCAN", "program": "dft", "energy_above_hull_meV_per_atom": 12}, "notes_on_the_results": {"notes": ["By their coarse meshes of k-points, the list's energies can be several meV off.", "The polarisation is averaged over about 0.1 eV, and is negative since it favours the minority spin.", "This is the lowest state found from five collinear starts. The list's distances and energies, per Mn, are from rougher runs with fewer k-points, on the structure relaxed from parallel spins. With the two compared states relaxed and with the full k-points, the best other state of short period (spins opposed in none of the pairs at 3.91 Å and all at 6.68 Å) lies 11.1 meV per Mn higher. An order that turns over less often, as with two layers up and two down, or unevenly, as with one spin in four, lies closer to parallel spins, at +4.2 meV per Mn with the full k-points, but isn't counted as the best other state."]}}